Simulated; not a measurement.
{"formula": "Y2Fe5Co12", "space_group": "R-3m", "property": "relaxed structure and formation energy", "method": {"name": "r²SCAN", "program": "dft", "known_error": "On magnetic metals in our tests, it missed measured formation enthalpies by 0.08 eV per atom and volumes by 2% on average. Its competing phases and elements may have used any of our builds. Put on one zero, their energies agreed within 0.13 meV per atom in nine of ten, but about one magnetic run in fifty ended in another state."}, "notes": ["A learned potential took the relaxation's first steps, and DFT finished it. No distortion of lower symmetry was looked for, except any that an order of spins or orbitals brings, so the crystal may be unstable against one.", "The hull is built from a list of measured and predicted phases of these elements, in the same method. Most of those were relaxed by a learned potential and then loosely by DFT, which in a few left the potential's cell as it was.", "In our tests the cohesive energies of 22 transition metals missed by 0.4 eV per atom on average, and a compound carries its elements' errors in proportion.", "The states at the Fermi level are averaged over about 0.1 eV.", "A label such as Fe1 counts that element's sites, in the structure's order.", "The formation energy is relative to hcp Y (ferromagnetic in r²SCAN, unlike the real metal; the moments lower that metal by about 40 meV per Y atom), ferromagnetic bcc Fe and ferromagnetic fcc Co (lower in r²SCAN than its usual form).", "Our list of phases has no other structure of this formula, so none was compared.", "r²SCAN puts the magnetic metals Cr, Fe and Co too low in energy beside many of their compounds, so one that has been made can seem unstable, most of all where that element is among its competing phases. In our tests, the formation energies of CoSb, Co₂P, Zr₂Co, HfCo₂, FeGe, FeSi and Cr₃Si lay about 0.1 to 0.2 eV per atom above measured ones, but those of Pt's alloys with Cr or Fe (CrPt₃, FePt, FePt₃ and Fe₃Pt) lay about as far below.", "r²SCAN can give a metal moments that are too large, or that the real one lacks, and can choose the wrong order."], "structure": {"cell": {"a": 8.349, "c": 12.221}, "sites": [["Y", "6c", 0, 0, 0.3423], ["Fe", "6c", 0, 0, 0.0952], ["Fe", "9d", 0.5, 0, 0.5], ["Co", "18f", 0.2889, 0, 0], ["Co", "18h", 0.1664, 0.8336, 0.4906]], "relaxed_in": "r²SCAN", "before_relaxation": {"source": "a calculated one from the Alexandria database", "space_group": "R-3m", "cell": {"a": 8.344, "c": 12.214}, "sites": [["Y", "6c", 0, 0, 0.3425], ["Fe", "6c", 0, 0, 0.0957], ["Fe", "9d", 0.5, 0, 0.5], ["Co", "18f", 0.2893, 0, 0], ["Co", "18h", 0.1656, 0.8344, 0.4886]]}}, "values": {"formation_energy_eV_per_atom": -0.086, "energy_above_hull_meV_per_atom": 85, "cohesive_energy_eV_per_atom": 4.73, "band_gap_eV": 0.0, "states_at_fermi_level_per_eV_per_atom": 0.8, "unenhanced_sommerfeld_coefficient_mJ_per_K2_per_mol_of_atoms": 1.89, "density_g_per_cm3": 7.86, "volume_Å3_per_atom": 12.94, "magnetic_order": "ferromagnetic", "kind_of_order_is_decided_in_this_method": true, "net_moment_μB_per_formula_unit": 32.96, "dimensions_of_bonding": 3, "is_polar": false, "nearest_neighbours_Å": {"Fe–Fe": 2.33, "Fe–Co": 2.39, "Y–Co": 2.99}, "neighbours": {"Y": "15 Co at 2.99 to 3.16 Å and 4 Fe (1 at 3.02 and 3 at 3.23 Å)", "Fe1": "4 Fe (1 at 2.33 and 3 at 2.56 Å), 9 Co (3 at 2.61 and 6 at 2.68 Å) and 1 Y at 3.02 Å", "Fe2": "8 Co (4 at 2.39 and 4 at 2.41 Å), 2 Fe at 2.56 Å and 2 Y at 3.23 Å [icosahedron]", "Co1": "4 Fe (2 at 2.39 and 2 at 2.68 Å), 6 Co (2 at 2.41, 2 at 2.49 and 2 at 2.61 Å) and 2 Y at 2.99 Å [distorted icosahedron]", "Co2": "3 Fe (2 at 2.41 and 1 at 2.61 Å), 6 Co (2 at 2.42, 2 at 2.49 and 2 at 2.61 Å) and 3 Y (1 at 3.01, 1 at 3.15 and 1 at 3.16 Å) [distorted icosahedron]"}, "shortest_distances_of_other_pairs_Å": {"Y–Y": 3.86}, "lowest_mixture_of_other_formulas": [{"formula": "FeCo", "space_group": "Pm-3m", "share_of_atoms": 0.526, "formation_energy_eV_per_atom": -0.219, "structure_is_from": "the Materials Project"}, {"formula": "Y3Co8", "space_group": "Im-3m", "share_of_atoms": 0.347, "formation_energy_eV_per_atom": -0.14, "structure_is_by_analogy": true}, {"formula": "YCo11", "space_group": "I4_1/amd", "share_of_atoms": 0.126, "formation_energy_eV_per_atom": -0.06, "structure_is_from": "our own calculations"}], "energy_above_that_mixture_meV_per_atom": 85}, "notes_on_the_results": {"notes": ["The relaxed crystal is itself among the listed phases, one from Alexandria."]}, "run_times": {"relaxation_and_ground_state": ["The learned potential PET-OMat, first guess at the structure, which DFT may not use (19 atoms): 10 s on 4 vCPUs (AMD EPYC).", "r²SCAN single point, 2 runs (19 atoms, spin-polarised): 40 s (50 k-points) and 83 s (200 k-points, light settings) on 4 vCPUs (Intel Xeon 6975P-C).", "r²SCAN single point (19 atoms, 200 k-points, spin-polarised, light settings): 5.3 min on 16 vCPUs (AMD EPYC).", "r²SCAN relaxation, 3 runs (19 atoms, spin-polarised): from 31 s (175 k-points, 5 steps) to 38 s (175 k-points, 9 steps) on 16 vCPUs (AMD EPYC), summing to 1.7 min.", "r²SCAN relaxation (19 atoms, 175 k-points, spin-polarised, 6 steps): 5 s on one H100 GPU.", "r²SCAN single point, 6 runs (19 atoms): from 16 s (200 k-points, light settings) to 59 s (400 k-points, spin-polarised) on 4 vCPUs, summing to 3.3 min.", "r²SCAN single point, 6 runs (spin-polarised): from 12 s (19 atoms, 200 k-points, light settings) to 30 s (38 atoms, 100 k-points, light settings) on 16 vCPUs, summing to 1.8 min.", "r²SCAN single point (38 atoms, 100 k-points, spin-polarised, light settings): 5 s on one H100 GPU.", "r²SCAN single point, with its SCF unconverged (19 atoms, 200 k-points, spin-polarised, light settings): 5.7 min on 4 vCPUs (AMD EPYC 9R14).", "r²SCAN single point with band energies (19 atoms, 400 k-points, bands at 110 k-points, spin-polarised): 64 s on 16 vCPUs (AMD EPYC).", "Together these used 3.4 vCPU-hours and 9 s of an H100."]}}